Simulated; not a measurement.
{"formula": "ScAg3Zn8", "space_group": "P3m1", "property": "electric field gradients and quadrupole couplings", "method": {"name": "r²SCAN", "program": "dft", "known_error": "In our tests on 74 crystals, 83 quadrupole couplings of various elements lay typically 10% from the measured ones, and within 25% four times in five, though small ones can be far off."}, "notes": ["The gradients are for atoms at rest. Vzz is the tensor's principal value of largest size. A coupling is the size of eQVzz/h, for the isotope's tabulated quadrupole moment Q (Stone, IAEA, INDC(NDS)-0833, 2021). A site's number counts its element's sites in the structure's order."], "values": {"sites": {"Sc": {"Vzz_1e21_V_per_m2": -1.07, "asymmetry": 0.0, "Vzz_axis": "along c (towards a neighbouring Ag)", "isotope": "45Sc", "quadrupole_coupling_size_MHz": 5.7, "highest_NQR_line_MHz": 1.22}, "Ag1": {"Vzz_1e21_V_per_m2": 0.52, "asymmetry": 0.0}, "Ag2": {"Vzz_1e21_V_per_m2": null}, "Ag3": {"Vzz_1e21_V_per_m2": 1.33, "asymmetry": 0.0}, "Zn1": {"Vzz_1e21_V_per_m2": -5.47, "asymmetry": 0.0, "isotope": "67Zn", "quadrupole_coupling_size_MHz": 16.1, "highest_NQR_line_MHz": 4.84}, "Zn2": {"Vzz_1e21_V_per_m2": -0.95, "asymmetry": 0.0, "isotope": "67Zn", "quadrupole_coupling_size_MHz": 2.81, "highest_NQR_line_MHz": 0.843}, "Zn3": {"Vzz_1e21_V_per_m2": 2.09, "asymmetry": 0.65, "isotope": "67Zn", "quadrupole_coupling_size_MHz": 6.17, "highest_NQR_line_MHz": 1.73}, "Zn4": {"Vzz_1e21_V_per_m2": -4.36, "asymmetry": 0.62, "isotope": "67Zn", "quadrupole_coupling_size_MHz": 12.9, "highest_NQR_line_MHz": 3.62}}}, "structure": {"cell": {"a": 5.033, "c": 8.436}, "sites": [["Sc", "1a", 0, 0, 0], ["Ag", "1a", 0, 0, 0.3661], ["Ag", "1b", "1/3", "2/3", 0.4996], ["Ag", "1b", "1/3", "2/3", 0.8793], ["Zn", "1c", "2/3", "1/3", 0.4436], ["Zn", "1c", "2/3", "1/3", 0.9401], ["Zn", "3d", 0.4978, 0.5022, 0.1949], ["Zn", "3d", 0.8367, 0.1633, 0.6886]], "relaxed_in": "r²SCAN", "starting_structure": "a calculated one, made by putting other elements into a structure from the Materials Project or the Crystallography Open Database and relaxing it with the learned potential PET-OMat"}, "ground_state": {"method": "r²SCAN", "program": "dft", "energy_above_hull_meV_per_atom": 32, "magnetic_order": "none"}, "notes_on_the_results": {"notes": ["In 10²¹ V/m², Vzz comes out as +0.35 (asymmetry 0.00) at Ag2. That isn't given as a value, since it changes much with the k-points.", "At Ag1, Ag3, Zn1, Zn2, Zn3 and Zn4, a coarser mesh of k-points may change the gradient by up to a quarter, or by 0.04 × 10²¹ V/m² where it is small."]}, "run_times": {"this_property": ["r²SCAN single point with electric field gradients (12 atoms, 1,352 k-points): 26 s on 16 vCPUs (AMD EPYC).", "r²SCAN single point with electric field gradients (12 atoms, 576 k-points): 43 s on 4 vCPUs (AMD EPYC).", "Together these used 9.8 vCPU-minutes."]}}